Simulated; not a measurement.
{"formula": "Sr3CaPt2", "space_group": "C2/m", "property": "orbital make-up of the electronic states", "method": {"name": "r²SCAN, with Löwdin's projections of the states", "program": "our DFT code", "known_error": "In our tests on 61 crystals, our DFT code and VASP agreed within 0.05 eV on a centre and 1 point on a share nine times in ten, but another choice of orbitals often changes a share by 10 to 60% of itself, and typically moves a centre by 0.1 eV, or by 0.3 for an early metal's d and 0.7 for a metal's p."}, "notes": ["Our DFT code projects the states on free atoms' orbitals, made orthogonal by Löwdin's method, and our own script averages over energy, so counts and shares are approximate.", "A shell's centre is the mean energy of the middle 80% of its filled states, over all its element's atoms, and its marks are the means around their 10% and 90% points. Its count includes its share of the bonds, so a formally empty shell has one too.", "Energies are from the Fermi level, and states are counted down to −12 eV. A shell may have gaps between its marks, so its centre is a mean and needn't be a level. Weight in a distant band can pull a mark far out, and the centre too.", "Densities of states are of both spins, and are converged to about 5%, except beside narrow peaks and in dips. Those at the Fermi level are averaged over about 0.1 eV, so beside a steep edge they take in its tail.", "The rest of the states lies in shells that aren't named, such as most elements' outer s, or in no orbital, as between the atoms. Most metals' empty p shells aren't projected on, so their neighbours' counts and shares take in part of that weight.", "The empty d shells of Sr and Ca are projected on for the shares, and not for the counts.", "The d shells of Sr and Ca are wide enough to take in part of the neighbours' states, so their weight at the Fermi level can be too high.", "These states are calculated without spin–orbit coupling, which would split Pt 5d."], "structure": {"cell": {"a": 17.296, "b": 4.597, "c": 11.613, "beta": 115.87}, "sites": [["Sr", "4i", 0.0512, 0, 0.2369], ["Sr", "4i", 0.217, 0, 0.6059], ["Sr", "4i", 0.3372, 0, 0.9885], ["Ca", "4i", 0.4266, 0, 0.3441], ["Pt", "4i", 0.142, 0, 0.8224], ["Pt", "4i", 0.3851, 0, 0.5697]], "relaxed_in": "r²SCAN", "starting_structure": "a calculated one from the Alexandria database"}, "values": {"filled_shells": {"Pt 5d": {"electrons_per_atom": 9.6, "centre_eV": -2.79, "lower_mark_eV": -3.0, "upper_mark_eV": -2.6}}, "states_at_the_fermi_level_per_eV_per_atom": 0.33, "mean_states_per_eV_per_atom_in_ranges_from_the_fermi_level": {"−1.5 to 0 eV": 0.43, "−0.3 to 0 eV": 0.4, "0 to 0.3 eV": 0.35, "0 to 1.5 eV": 0.65}, "shares_at_the_fermi_level_percent": {"Sr 4d": 47, "Ca 3d": 10, "Pt 5d": 5, "the rest": 39}, "states_at_the_fermi_level_per_eV_per_atom_of_its_element": {"Sr 4d": 0.31, "Ca 3d": 0.2, "Pt 5d": 0.047}}, "ground_state": {"method": "r²SCAN", "program": "our DFT code", "energy_above_hull_meV_per_atom": 22, "magnetic_order": "none"}, "notes_on_the_results": {"notes": ["Within 1.5 eV of the Fermi level the density of states, per eV and atom and averaged over about 0.1 eV, is highest (1.21) at the upper end of that range. Within 1.5 eV of the Fermi level it is lowest (0.10) at the lower end of that range."]}, "run_times": {"this_property": ["Our DFT code, r²SCAN single point with density of states, 2 runs (12 atoms, 8×8×8 k-mesh, 16×16×16 k-mesh for the density of states): 3.8 to 4.0 min each on 16 vCPUs (AMD EPYC).", "Of these, the runs added for the analysis of the shells (methods run: r²SCAN) used 61 vCPU-minutes.", "Of these, the runs added for the analysis of the Fermi level (methods run: r²SCAN) used 65 vCPU-minutes.", "A calculation may also rest on runs that weren't added for it."]}}